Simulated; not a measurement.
{"formula": "CuIrS2", "space_group": "R-3m", "property": "band gap under pressure", "method": {"name": "r²SCAN, from cells of slightly less and more volume with the shape and atoms relaxed, at 0 K", "program": "dft", "known_error": "In our tests of r²SCAN on nine mostly stiff crystals without moments, the gap's dE/d ln V was on average 1.0 eV from the measured one and its dE/dP 7 meV per GPa, though a soft crystal's error per GPa can be many times that."}, "notes": ["The slopes leave out spin–orbit coupling, which can change them.", "The remaining notes are on the crystal's structure and ground state.", "r²SCAN puts Cu's and Ag's filled d levels too high, so such a compound's gap is typically 0.6 to 1.1 eV too narrow, and can close."], "caution": "Some of these results are doubtful; see the notes after them.", "values": {"gap_slope_with_pressure_meV_per_GPa": 2.6, "gap_slope_with_log_volume_eV": -0.31, "least_direct_gap_slope_with_log_volume_eV": 0.46, "hydrostatic_bulk_modulus_GPa": 118}, "structure": {"cell": {"a": 3.587, "c": 19.809}, "sites": [["Cu", "3a", 0, 0, 0], ["Ir", "3b", 0, 0, 0.5], ["S", "6c", 0, 0, 0.1079]], "relaxed_in": "r²SCAN", "starting_structure": "a calculated one from the Alexandria database"}, "ground_state": {"method": "r²SCAN", "program": "dft", "energy_above_hull_meV_per_atom": 51, "band_gap_eV": 1.2, "band_gap_with_spin_orbit_eV": 1.21, "magnetic_order": "none"}, "notes_on_the_results": {"notes": ["With 2% less and more volume (steps of 0.02 in ln V), and the shape and atoms relaxed, the pressure changes by +2.46 and −2.27 GPa, which is a bulk modulus of 118 GPa. Each 1% of volume changes a by 0.43% and c by 0.14%.", "The r²SCAN gap changes by +6 meV when squeezed and by −7 meV when stretched, so dE/d ln V is −0.31 eV and dE/dP is 2.6 meV per GPa.", "The least direct gap changes by −10 meV when squeezed and by +8 meV when stretched, so its dE/d ln V is 0.46 eV and its dE/dP is −3.9 meV per GPa.", "A slope of under 1 eV in the volume is within the method's error, so even its sign is unsure."]}, "run_times": {"this_property": ["r²SCAN relaxation in a fixed cell, 5 runs (4 atoms, 578 k-points): from 8 s (1 step) to 11 s (3 steps) on 4 vCPUs (AMD EPYC), summing to 45 s.", "r²SCAN single point with band energies, 3 runs (4 atoms, 196 k-points, bands at 40 k-points): 5 to 6 s each on 4 vCPUs (AMD EPYC), summing to 17 s.", "Together these used 4.1 vCPU-minutes."]}}